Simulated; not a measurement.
{"material": "LaPb₃ on c-BN(110)", "family": "contacts to nitride semiconductors", "design": {"semiconductor": "c-BN", "face": "(110)", "contact": "LaPb3"}, "name": "LaPb₃ on c-BN(110)", "semiconductor": "c-BN", "semiconductor_face": "(110)", "contact": "LaPb3", "contact_structure": "relaxed from COD 1538830", "contact_space_group": "Pm-3m", "spin": "none, so any magnetic order is left out", "terminating_element": null, "segregated_element": null, "method": "Periodic cells of alternating semiconductor and contact, each with two interfaces and its own orientation of the contact, which takes the strain. The learned potential PET-MAD chose each cell's endings and arrangement. Our DFT code then relaxed all but the semiconductor's middle in r²SCAN (PAW, 480 eV). A barrier joins r²SCAN's Fermi level to the bulk's HSE06 band edges through the electrostatic potential in that middle, with spin–orbit coupling in the valence edge. It and the interface energy are means of the cell's two interfaces. The interface energy is against the bulk semiconductor and the strained contact, whose strain energy is the learned potential's, at the chemical potentials given, which are in the middle of any range that is left free, and against the pure element for any added atoms. That with no reservoir has each cell at the potentials that favour it least, of those that the two crystals allow. A relaxation has settled once its forces are under 0.12 eV/Å and the next step promises under 0.03 eV, or once they are under 0.35 eV/Å and two steps have gained under 0.03 eV.", "check_against_measurements": {"summary": "This method failed its comparison with measurements on such contacts. Against published electron barriers of 13 contacts on GaN and AlN, it was 1.16 eV off (root mean square), though studies of n-type and p-type layers differ by more than that among themselves. Within one study, the difference between two contacts was 1.00 eV off, which is worse than the 0.42 eV of predicting none. AlGaN₂, BN, most compounds and interface energies are unchecked. That comparison came before the search was made to favour stoichiometric faces, and a rerun of most of its cases was still worse than predicting none. The calculated gaps of GaN and AlN are 3.15 and 5.61 eV, against a measured 3.43 (Liu et al., MRS Proceedings) and 6.02 (Physical Review B 82, 075208, 2010). So these values are this method's, and aren't known to be a real contact's.", "properties": {}}, "notes": ["with one cell, the barrier is that of the arrangement found, and another search could give a different one", "every interface is clean and at 0 K; the search lets the outer 3 to 4 Å of each crystal mix, which for a reactive metal can take up most or all of the contact, as that may be only 11 Å thick", "the search is short and can miss the lowest arrangement, and the barriers have no image lowering or band bending", "the k-mesh is shifted to leave out the zone's centre, so states at a band's very edge aren't sampled; a negative barrier means that the Fermi level lies in the band, and its size is rough", "VASP supplied the band edges' small steps from the k-mesh to the true extrema, and the spin–orbit shift", "in choosing the cells, any more or less N than a stoichiometric face has was priced at whichever end of the semiconductor's range of chemical potentials favours it least"], "electron_barrier_eV": 2.76, "hole_barrier_eV": 3.02, "hse06_band_gap_eV": 5.78, "interface_energy_J_per_m2": 2.73, "interface_energy_with_no_reservoir_J_per_m2": 3.52, "values_are": "means over the cells", "cells_without_a_result": 0, "barrier_standard_error_eV": 0.27, "barrier_standard_error_is": "from the 0.27 eV by which such a contact's cells usually scatter", "chemical_potentials_against_the_elements_eV": {"B": -1.32, "N": -1.32, "La": -1.1, "Pb": -0.37}, "cells": [{"contact_face": "(110)", "contact_strains_percent": [3.3, 3.3], "area_angstrom2": 36.9, "formula": "B60La7N60Pb11", "electron_barrier_eV": 2.76, "hole_barrier_eV": 3.02, "interface_energy_J_per_m2": 2.73, "k_mesh": [6, 4, 1], "largest_force_eV_per_angstrom": 0.286, "relaxation_settled": true, "thickest_mixed_layer_angstrom": 0.0, "contact_atoms": 18, "contact_atoms_over_3.6_angstrom_from_the_semiconductors": 14, "structure_from_the_learned_potential": {"lattice_angstrom": [[5.11, 0.0, 0.0], [0.0, 7.227, 0.0], [-2.575, -3.514, 36.041]], "species": ["Pb", "Pb", "La", "La", "N", "N", "N", "N", "B", "B", "B", "B", "N", "N", "N", "B", "N", "B", "B", "B", "N", "N", "N", "N", "B", "B", "B", "B", "N", "B", "B", "B", "N", "N", "N", "B", "N", "N", "B", "N", "B", "B", "B", "N", "N", "N", "N", "N", "B", "B", "B", "B", "N", "N", "N", "N", "B", "B", "B", "B", "N", "N", "N", "N", "B", "B", "B", "B", "N", "N", "N", "N", "B", "B", "B", "B", "N", "N", "N", "N", "B", "B", "B", "B", "N", "N", "N", "N", "B", "B", "B", "B", "B", "B", "B", "B", "N", "N", "N", "N", "B", "B", "B", "B", "N", "N", "N", "N", "B", "B", "N", "N", "B", "B", "N", "N", "B", "B", "B", "B", "N", "N", "N", "N", "La", "La", "Pb", "Pb", "La", "Pb", "Pb", "Pb", "La", "Pb", "Pb", "Pb", "La", "Pb"], "cartesian_positions_angstrom": [[1.274, 1.428, -13.237], [1.276, 5.484, -13.444], [3.832, 3.213, -11.81], [3.828, 6.845, -11.711], [5.106, 2.65, -9.593], [2.566, 2.648, -9.591], [5.105, 6.254, -9.572], [2.566, 6.252, -9.574], [3.837, 1.846, -9.453], [3.837, 5.444, -9.432], [1.28, 1.98, -9.38], [1.281, 5.594, -9.354], [1.276, 0.872, -8.35], [1.282, 4.484, -8.341], [3.827, 0.857, -8.311], [5.108, 3.593, -8.303], [3.836, 4.458, -8.298], [2.565, 3.593, -8.301], [5.097, -0.01, -8.3], [2.562, -0.012, -8.303], [2.556, 6.31, -7.03], [5.11, 6.307, -7.028], [-0.005, 2.686, -7.03], [2.547, 2.686, -7.028], [3.832, 5.407, -6.996], [3.827, 1.789, -6.996], [1.271, 1.796, -6.996], [1.279, 5.419, -6.991], [1.279, 0.895, -5.753], [0.003, -0.01, -5.732], [-0.005, 3.606, -5.74], [2.557, -0.008, -5.733], [3.825, 4.508, -5.749], [1.272, 4.508, -5.755], [3.834, 0.893, -5.746], [2.549, 3.604, -5.735], [5.108, 2.712, -4.473], [-0.003, 6.319, -4.467], [1.276, 1.809, -4.46], [2.554, 6.322, -4.47], [3.83, 5.418, -4.458], [3.832, 1.807, -4.459], [1.278, 5.421, -4.462], [2.553, 2.709, -4.47], [3.832, 4.517, -3.194], [3.832, 0.903, -3.194], [1.278, 4.517, -3.194], [1.278, 0.903, -3.194], [0.0, 0.0, -3.194], [0.0, 3.613, -3.194], [2.555, 0.0, -3.194], [2.555, 3.613, -3.194], [0.0, 6.323, -1.916], [0.0, 2.71, -1.916], [2.555, 6.323, -1.916], [2.555, 2.71, -1.916], [1.278, 1.807, -1.916], [1.278, 5.42, -1.916], [3.832, 1.807, -1.916], [3.832, 5.42, -1.916], [1.278, 0.903, -0.639], [1.278, 4.517, -0.639], [3.832, 0.903, -0.639], [3.832, 4.517, -0.639], [2.555, 3.613, -0.639], [2.555, 7.227, -0.639], [5.11, 3.613, -0.639], [5.11, 7.227, -0.639], [2.555, 2.71, 0.639], [2.555, 6.323, 0.639], [0.0, 2.71, 0.639], [0.0, 6.323, 0.639], [3.832, 5.42, 0.639], [3.832, 1.807, 0.639], [1.278, 5.42, 0.639], [1.278, 1.807, 0.639], [3.832, 4.517, 1.916], [3.832, 0.903, 1.916], [1.278, 4.517, 1.916], [1.278, 0.903, 1.916], [0.0, 0.0, 1.916], [0.0, 3.613, 1.916], [2.555, 0.0, 1.916], [2.555, 3.613, 1.916], [0.0, 6.323, 3.194], [0.0, 2.71, 3.194], [2.555, 6.323, 3.194], [2.555, 2.71, 3.194], [1.278, 1.807, 3.194], [1.278, 5.42, 3.194], [3.832, 1.807, 3.194], [3.832, 5.42, 3.194], [5.117, 3.612, 4.454], [2.556, -0.002, 4.455], [2.562, 3.606, 4.457], [5.11, -0.005, 4.458], [1.286, 4.508, 4.469], [1.275, 0.896, 4.469], [3.836, 4.507, 4.474], [3.833, 0.899, 4.479], [3.834, 1.814, 5.714], [3.829, 5.416, 5.715], [1.274, 5.411, 5.722], [1.28, 1.804, 5.716], [5.11, 2.706, 5.746], [2.558, 2.704, 5.75], [2.554, 6.312, 5.746], [5.102, 6.309, 5.747], [2.542, 3.606, 7.021], [0.007, 3.604, 7.021], [1.276, 0.851, 7.019], [1.274, 4.469, 7.033], [0.007, -0.016, 7.019], [2.547, -0.015, 7.02], [3.833, 0.877, 7.069], [3.83, 4.491, 7.078], [3.834, 1.987, 8.088], [3.828, 5.598, 8.112], [1.28, 1.845, 8.151], [1.273, 5.472, 8.172], [2.552, 2.649, 8.291], [0.006, 2.646, 8.292], [-0.002, 6.273, 8.306], [2.546, 6.272, 8.304], [1.273, 3.257, 10.431], [1.273, 6.863, 10.521], [3.825, 5.054, 11.923], [3.823, 1.886, 12.153], [1.269, 4.476, 14.105], [1.271, 0.869, 13.863], [3.821, 6.235, 15.701], [3.823, 2.58, 15.62], [1.262, 0.85, 17.366], [1.266, 4.491, 17.374], [3.815, 2.561, 19.143], [3.816, 6.262, 19.063], [1.259, 4.482, 20.643], [1.264, 0.887, 20.891]]}, "structure_relaxed_in_r2scan": {"lattice_angstrom": [[5.11, 0.0, 0.0], [0.0, 7.227, 0.0], [-2.567, -2.872, 36.169]], "species": ["Pb", "Pb", "La", "La", "N", "N", "N", "N", "B", "B", "B", "B", "N", "N", "N", "B", "N", "B", "B", "B", "N", "N", "N", "N", "B", "B", "B", "B", "N", "B", "B", "B", "N", "N", "N", "B", "N", "N", "B", "N", "B", "B", "B", "N", "N", "N", "N", "N", "B", "B", "B", "B", "N", "N", "N", "N", "B", "B", "B", "B", "N", "N", "N", "N", "B", "B", "B", "B", "N", "N", "N", "N", "B", "B", "B", "B", "N", "N", "N", "N", "B", "B", "B", "B", "N", "N", "N", "N", "B", "B", "B", "B", "B", "B", "B", "B", "N", "N", "N", "N", "B", "B", "B", "B", "N", "N", "N", "N", "B", "B", "N", "N", "B", "B", "N", "N", "B", "B", "B", "B", "N", "N", "N", "N", "La", "La", "Pb", "Pb", "La", "Pb", "Pb", "Pb", "La", "Pb", "Pb", "Pb", "La", "Pb"], "cartesian_positions_angstrom": [[1.28, 1.455, -13.442], [1.279, 5.33, -13.541], [3.834, 3.28, -11.74], [3.836, 6.952, -11.656], [5.112, 2.679, -9.575], [2.554, 2.68, -9.575], [5.114, 6.29, -9.558], [2.552, 6.291, -9.56], [3.833, 1.834, -9.516], [3.833, 5.447, -9.512], [1.278, 2.01, -9.373], [1.278, 5.624, -9.358], [1.279, 0.906, -8.329], [1.278, 4.517, -8.331], [3.832, 0.88, -8.3], [5.104, 3.619, -8.331], [3.834, 4.493, -8.301], [2.563, 3.621, -8.331], [5.104, 0.009, -8.325], [2.563, 0.008, -8.326], [2.553, 6.327, -7.017], [5.11, 6.328, -7.017], [-0.001, 2.713, -7.02], [2.555, 2.715, -7.02], [3.832, 5.421, -7.017], [3.831, 1.809, -7.022], [1.278, 1.824, -7.015], [1.276, 5.434, -7.01], [1.277, 0.907, -5.754], [-0.003, 0.002, -5.746], [-0.004, 3.611, -5.747], [2.556, 0.001, -5.748], [3.833, 4.52, -5.736], [1.276, 4.515, -5.754], [3.832, 0.909, -5.74], [2.558, 3.613, -5.746], [5.106, 2.712, -4.467], [-0.002, 6.326, -4.469], [1.277, 1.814, -4.471], [2.557, 6.326, -4.469], [3.832, 5.425, -4.463], [3.832, 1.81, -4.464], [1.277, 5.425, -4.473], [2.559, 2.712, -4.468], [3.832, 4.517, -3.194], [3.832, 0.903, -3.194], [1.278, 4.517, -3.194], [1.278, 0.903, -3.194], [0.0, 0.0, -3.194], [0.0, 3.613, -3.194], [2.555, 0.0, -3.194], [2.555, 3.613, -3.194], [0.0, 6.323, -1.916], [0.0, 2.71, -1.916], [2.555, 6.323, -1.916], [2.555, 2.71, -1.916], [1.278, 1.807, -1.916], [1.278, 5.42, -1.916], [3.832, 1.807, -1.916], [3.832, 5.42, -1.916], [1.278, 0.903, -0.639], [1.278, 4.517, -0.639], [3.832, 0.903, -0.639], [3.832, 4.517, -0.639], [2.555, 3.613, -0.639], [2.555, 7.227, -0.639], [5.11, 3.613, -0.639], [5.11, 7.227, -0.639], [2.555, 2.71, 0.639], [2.555, 6.323, 0.639], [0.0, 2.71, 0.639], [0.0, 6.323, 0.639], [3.832, 5.42, 0.639], [3.832, 1.807, 0.639], [1.278, 5.42, 0.639], [1.278, 1.807, 0.639], [3.832, 4.517, 1.916], [3.832, 0.903, 1.916], [1.278, 4.517, 1.916], [1.278, 0.903, 1.916], [0.0, 0.0, 1.916], [0.0, 3.613, 1.916], [2.555, 0.0, 1.916], [2.555, 3.613, 1.916], [0.0, 6.323, 3.194], [0.0, 2.71, 3.194], [2.555, 6.323, 3.194], [2.555, 2.71, 3.194], [1.278, 1.807, 3.194], [1.278, 5.42, 3.194], [3.832, 1.807, 3.194], [3.832, 5.42, 3.194], [5.114, 3.612, 4.472], [2.549, -0.001, 4.472], [2.553, 3.611, 4.472], [5.113, -0.002, 4.472], [1.278, 4.516, 4.47], [1.275, 0.905, 4.471], [3.833, 4.511, 4.473], [3.832, 0.896, 4.469], [3.836, 1.814, 5.727], [3.831, 5.432, 5.731], [1.276, 5.42, 5.746], [1.28, 1.808, 5.744], [5.111, 2.713, 5.744], [2.561, 2.713, 5.745], [2.553, 6.324, 5.743], [5.109, 6.324, 5.742], [2.547, 3.628, 7.05], [0.008, 3.627, 7.05], [1.275, 0.881, 7.022], [1.278, 4.501, 7.03], [0.005, 0.007, 7.05], [2.544, 0.006, 7.051], [3.829, 0.908, 7.049], [3.833, 4.522, 7.054], [3.832, 2.017, 8.072], [3.83, 5.63, 8.105], [1.277, 1.846, 8.209], [1.276, 5.458, 8.249], [2.554, 2.675, 8.285], [-0.001, 2.674, 8.285], [-0.003, 6.304, 8.293], [2.553, 6.305, 8.295], [1.275, 3.351, 10.391], [1.273, 6.884, 10.467], [3.828, 5.13, 12.072], [3.828, 1.869, 12.29], [1.271, 4.234, 14.207], [1.27, 0.637, 13.983], [3.825, 5.984, 15.774], [3.825, 2.288, 15.641], [1.269, 0.635, 17.469], [1.268, 4.253, 17.464], [3.822, 2.41, 19.261], [3.822, 6.165, 19.251], [1.266, 4.346, 20.706], [1.266, 0.733, 20.903]]}}], "notes_on_the_results": {"notes": ["the search could add or remove atoms at the chemical potentials given, as if from a reservoir, and the interface energy includes what that gained; had the two crystals been their only source, with pure elements left over, the same cells would give 3.52 J/m², or less if those elements reacted in turn"]}, "run_times": ["structure search with the learned potential PET-MAD (138 atoms): 946 s on 16 vCPUs (AMD EPYC).", "r²SCAN relaxation in our DFT code (138 atoms): 203 s on 16 vCPUs (AMD EPYC).", "r²SCAN single point in our DFT code (138 atoms): 372 s on 16 vCPUs (AMD EPYC)."]}